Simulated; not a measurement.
{"formula": "Rb2CuBrF6", "space_group": "I4/mmm", "property": "effective masses", "method": {"name": "r²SCAN without spin–orbit coupling or phonons, as the bare bands' conductivity masses, averaged over each edge's carriers at 300 K", "program": "The DFT code and BoltzTraP2 26.3.1"}, "notes": ["A carrier's mass is the harmonic mean over directions.", "The distance to the next band is the least at one k-point, among the states within 0.1 eV of the edge.", "Values are capped at 50 mₑ. A heavier mass is only rough, and the interpolation's noise can make it far too light.", "Coordinates of k are in the reciprocal axes of the conventional cell.", "The remaining notes are on the crystal's structure and ground state.", "r²SCAN puts Cu's and Ag's filled d levels too high, so such a compound's gap is typically 1 to 2 eV too narrow, and can close."], "caution": "Some of these results are doubtful; see the notes after them.", "values": {"electron_mass_mₑ": 1.2, "electron_masses_by_direction_mₑ": {"in the ab plane": 0.82, "along c": "over 50"}, "electron_density_of_states_mass_mₑ": 4.6, "effective_density_of_conduction_states_at_300_K_per_cm3": 2.5e+20, "conduction_bottom_at": "Γ", "distance_to_the_next_conduction_band_eV": 2.5, "hole_mass_mₑ": 5.1, "hole_masses_by_direction_mₑ": {"in the ab plane": 4.3, "along c": 8.2}, "hole_density_of_states_mass_mₑ": 15, "effective_density_of_valence_states_at_300_K_per_cm3": 1.4e+21, "valence_top_at": "zone-boundary point k = (0.5, 0.5, 0)", "distance_to_the_next_valence_band_eV": 0.0}, "structure": {"cell": {"a": 6.524, "c": 8.53}, "sites": [["Rb", "4d", 0, 0.5, 0.25], ["Cu", "2a", 0, 0, 0], ["Br", "2b", 0, 0, 0.5], ["F", "4e", 0, 0, 0.2699], ["F", "8h", 0.1928, 0.1928, 0]], "relaxed_in": "r²SCAN", "starting_structure": "a calculated one from the Alexandria database"}, "ground_state": {"method": "r²SCAN", "program": "dft", "energy_above_hull_meV_per_atom": 63, "magnetic_order": "none"}, "notes_on_the_results": {"notes": ["Electrons, whose edge lies at Γ: 0.82 mₑ in the ab plane and 910 along c, with a harmonic mean of 1.23. Their density-of-states mass, with all bands and valleys, is 4.64 mₑ. At the edge's own wavevector, the next band lies 2.58 eV higher. Among the states within 0.1 eV of the edge, that vertical distance falls to about 2.50 eV.", "The gap of these bands, 1.05 eV, is well under HSE06's with spin–orbit coupling, 1.82, so their edges may be other states than the real ones, or have other shapes."], "on_the_method": {"known_error": "We have no test on bands as narrow as its holes', whose masses depend strongly on the functional, and whose real carriers often hop as small polarons."}}, "run_times": {"this_property": ["r²SCAN single point with band energies, 2 runs (10 atoms, 75 k-points): 7 s (bands at 9 k-points) and 8 s (bands at 40 k-points) on 4 vCPUs (Intel Xeon).", "r²SCAN single point with band energies, 4 runs (10 atoms, 75 k-points): from 6 s (bands at 237 k-points) to 17 s (bands at 320 k-points) on 16 vCPUs, summing to 52 s.", "BoltzTraP2, band interpolation and Boltzmann transport (10 atoms, 4 bands, 496 irreducible k-points): 16 s on 4 vCPUs (Intel Xeon).", "Together these used 16 vCPU-minutes."]}}